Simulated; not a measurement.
{"formula": "Co5Ga6", "space_group": "Immm", "property": "surface energy and work function", "of": {"face": "(0 0 1)", "termination": "Co, with CoGa2 at 0.12 Å beneath it as cut"}, "method": {"name": "r²SCAN on a slab", "program": "dft", "known_error": "In our r²SCAN tests on four faces of Fe and Ni, work functions were 0.25 to 1.0 eV too low, and Fe's mean surface energy matched measurement; other magnets' are untested."}, "notes": ["Those differ slightly, which adds to the error of any difference between the runs, and can by itself fail a check.", "The slab was started in the crystal's magnetic order, and no other was tried at the face.", "The surface stress is rough: in our test on one face of a metal, it went from 0.8 to 1.9 N/m with the mesh and the thickness.", "The moments are sizes, for each element's outermost atoms, however deep those lie. Each is within a sphere whose radius is about 0.4 of its atom's shortest bond, so a change in that bond at the face changes the value by that alone.", "The cut breaks 35.4 Co–Ga (2.46 to 2.51 Å) and 17.7 Co–Co (2.82 to 2.86 Å) bonds per nm², for the two new faces together.", "The slab is bare and stoichiometric. A learned potential (PET-OMat) chose its cut and starting positions, from which r²SCAN relaxed it. A reconstruction may have been missed, and no other thickness was tried.", "The remaining notes are on the crystal's structure and ground state.", "r²SCAN puts the magnetic metals Cr, Fe and Co too low in energy beside many of their compounds, so one that has been made can seem unstable, most of all where that element is among its competing phases.", "r²SCAN can give a metal moments that are too large, or that the real one lacks, and can choose the wrong order."], "caution": "The crystal's structure or ground state is in some doubt; see the notes after the results.", "structure": {"cell": {"a": 4.039, "b": 5.594, "c": 12.073}, "sites": [["Co", "2a", 0, 0, 0], ["Co", "4i", 0, 0, 0.3277], ["Co", "4j", 0.5, 0, 0.1626], ["Ga", "4h", 0, 0.2353, 0.5], ["Ga", "8l", 0, 0.2575, 0.1622]], "relaxed_in": "r²SCAN", "starting_structure": "a calculated one from the Alexandria database", "slab": {"atoms": 44, "thickness_A": 12.1, "surface_cell": {"a": 5.59, "b": 8.08, "gamma": 90.0}}}, "values": {"surface_energy_J_per_m2": 1.47, "work_function_eV": 4.5, "tensile_surface_stress_averaged_over_directions_N_per_m": 2.5, "outer_atoms_move_out_from_slab_middle_A": {"Co": -0.03}, "moment_within_spheres_of_topmost_atoms_μB": {"Co": 1.33}, "their_moment_within_spheres_in_the_crystal_μB": {"Co": 0.8}}, "ground_state": {"method": "r²SCAN", "program": "dft", "energy_above_hull_meV_per_atom": 11, "magnetic_order": "antiferromagnetic"}, "notes_on_the_results": {"notes": ["The remaining notes are on the crystal's structure and ground state.", "In its magnetic order, a distortion strains the crystal by up to 0.5% and shifts atoms by up to 0.01 Å, which is averaged out in the structure that is given."]}, "run_times": {"this_property": ["The learned potential PET-OMat, first guess at the structure, which DFT may not use (22 atoms): 11 s on 4 vCPUs (AMD EPYC).", "The learned potential PET-OMat, screening and relaxations of candidate slabs, 3 runs (at most 96 atoms): from 62 s (1 face) to 3.4 min (11 faces) on 16 vCPUs, summing to 6.4 min.", "r²SCAN relaxation in a fixed cell, 2 runs (spin-polarised, cell with vacuum, 5 steps): 89 s (44 atoms, 35 k-points) and 3.9 min (66 atoms, 30 k-points) on 16 vCPUs (AMD EPYC).", "r²SCAN single point (44 atoms, 70 k-points, spin-polarised, cell with vacuum): 2.8 min on 16 vCPUs (Intel Xeon).", "r²SCAN single point, 3 runs (spin-polarised): from 8 s (22 atoms, 728 k-points) to 10 s (66 atoms, 56 k-points, cell with vacuum) on one H100 GPU, summing to 26 s.", "r²SCAN relaxation in a fixed cell (44 atoms, 49 k-points, spin-polarised, cell with vacuum, 7 steps): 6.1 min on 16 vCPUs (AMD EPYC).", "r²SCAN single point, 4 runs (spin-polarised): from 1.8 min (22 atoms, 900 k-points) to 9.7 min (88 atoms, 50 k-points, cell with vacuum) on 16 vCPUs (AMD EPYC), summing to 21 min.", "r²SCAN relaxation in a fixed cell, with its SCF unconverged (88 atoms, 21 k-points, spin-polarised, cell with vacuum): 66 min on 16 vCPUs (AMD EPYC).", "r²SCAN relaxation in a fixed cell (88 atoms, 21 k-points, spin-polarised, cell with vacuum, 13 steps): 13 h on 32 vCPUs (Intel Xeon).", "Together these used 457 vCPU-hours and 26 s of an H100.", "These runs were for 4 cuts of its faces together."]}}